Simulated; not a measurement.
{"formula": "WMoSe3S", "space_group": "P3m1", "property": "Bader charges", "method": {"name": "r²SCAN+rVV10, with Bader's analysis of the density", "program": "our DFT code", "known_error": "In our tests on over 100 crystals, our DFT code's and VASP's mean charges of an element differed by 0.01 e in the median, and by about 0.3 e at most, in perchlorates, where our DFT code's match a calculation with all the electrons."}, "notes": ["Sites are numbered by element in the order of the structure's list, and are given only where an element's atoms differ by 0.05 e or more.", "A Bader charge is not an oxidation state: in a salt it's usually smaller, and in an alloy it also counts how the atoms share the space.", "Our own script averages the atoms' charges, and gives any maximum of the density on a bond between two like atoms of a non-metal or metalloid to those atoms.", "The values leave out spin–orbit coupling."], "caution": "The crystal's structure or ground state is in some doubt; see the notes after the results.", "values": {"mean_charges_e": {"W": 1.32, "Mo": 1.05, "Se": -0.54, "S": -0.75}, "charges_of_unlike_sites_e": {"W1": 1.49, "W2": 1.16, "Se1": -0.57, "Se2": -0.58, "Se3": -0.52, "Se4": -0.52, "Se5": -0.52, "Se6": -0.52}, "mean_basin_volumes_Å3": {"W": 13.6, "Mo": 13.6, "Se": 23.6, "S": 21.8}}, "structure": {"cell": {"a": 3.267, "c": 25.938}, "sites": [["W", "1a", 0, 0, 0], ["W", "1b", "1/3", "2/3", 0.2461], ["Mo", "1a", 0, 0, 0.5004], ["Mo", "1b", "1/3", "2/3", 0.7541], ["Se", "1a", 0, 0, 0.1815], ["Se", "1a", 0, 0, 0.3108], ["Se", "1a", 0, 0, 0.6897], ["Se", "1a", 0, 0, 0.8185], ["Se", "1b", "1/3", "2/3", 0.4359], ["Se", "1b", "1/3", "2/3", 0.5648], ["S", "1b", "1/3", "2/3", 0.059], ["S", "1b", "1/3", "2/3", 0.941]], "relaxed_in": "r²SCAN+rVV10", "starting_structure": "a calculated one from the Alexandria database"}, "ground_state": {"method": "r²SCAN+rVV10", "program": "our DFT code", "energy_above_hull_meV_per_atom": 11, "magnetic_order": "none"}, "notes_on_the_results": {"notes": ["The remaining notes are on the crystal's structure and ground state.", "At its size, the gap in r²SCAN+rVV10 is typically 20 to 40% too narrow, by our tests, and can be under half the real one."]}, "run_times": {"this_property": ["Our DFT code, r²SCAN+rVV10 single point with Bader charges (12 atoms, 225 k-points): 63 s on 4 vCPUs (AMD EPYC)."]}}